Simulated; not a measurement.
{"material": "ZrO2 with Sc on 6.25% of the cation sites and Cl on 3.12% of the anion sites, stress-free", "series": ["ZrO2 with 2 Sc on cation sites and 2 X on anion sites, in a cell of 32 formula units, stress-free: the element X changes", "Fluorite oxides with 2 Sc on cation sites and 2 Cl on anion sites, in a cell of 32 formula units, stress-free: the host changes", "ZrO2 with 2 X on cation sites and 2 Cl on anion sites, in a cell of 32 formula units, stress-free: the element X changes", "ZrO2 with n Sc on cation sites and n Cl on anion sites, in a cell of 32 formula units, stress-free: the number n changes"], "method": "Plane-wave PAW DFT in our DFT code, with static nuclei, in a neutral periodic cell of 32 formula units, Zr30Sc2O62Cl2. Structures were searched with the learned potential PET-MAD, which also proposed the steps, and relaxed on r²SCAN+rVV10's forces at the k-point (¼, ¼, ¼). Values in r²SCAN, PBEsol and LDA are each relaxed again in that functional, on its own lattice, and HSE06's are single points on the r²SCAN+rVV10 structures. Energies, gaps and charges are taken on four k-points that include Γ, after a search for lower electronic states, which also tries spin in the main method, and in the others if the gap is narrow. A gap is between the last filled and the first empty level there, a defect's included. The smooth cutoff is centred at 570 eV, or 510 eV in HSE06. The cell's edges are free and its angles held. The polar phase's long axis is a, its polar and spacer layers alternate along b, and its polar axis is c. Space groups are those of the pure oxides. The starting state was tested for a plateau by relaxing its atoms further, towards 0.001 eV/Å, and then its cell if they moved, and any fall of over 0.5 meV per formula unit was kept. The reversed states and any minimum on a route weren't tested so. The cations are in one fixed quasi-random arrangement. Coordinations are Hoppe's effective ones, with their weighted bond lengths. The dopants' and vacancies' sites aren't searched again in the reversed state, so it can differ in energy. Uniform reversal is a climbing elastic band on which the rows of anions along c are held in step, as is the ions' net shift along a and b. The atoms are otherwise free. A barrier is its top over the starting state. That top wasn't tested for a second unstable direction, so a lower way may lie beside it. The polarisation is half the charge that a reversal moves along c, by Berry phases. Those phases, and the images' and the reversed state's energies, are at (¼, ¼, ¼). The steepest slope is the field along c at which the band's own path would run downhill throughout. Nothing is relaxed in a field, so it only estimates the intrinsic coercive field. Real films switch by nuclei and moving walls, at lower fields. The free path holds no atoms, and its barrier depends on the cell's size. It was searched with PET-MAD, on which its way between the saddles rests. The other methods have only the saddle that is highest in the main one.", "known_errors": ["The checks against measurements give mean differences, for r²SCAN+rVV10 unless another method is named. Our marks were set beforehand. A value's is in brackets, and changes between compositions or stresses have to be within 50% of their size, with 80% going the right way.", "The polarisation by the tetragonal route, against spontaneous ones inferred from Y-doped HfO2 films: 12% off on 3 values (mark 20%). This met our marks.", "That polarisation, against √3 times the remanent one of (111) HfO2 films with Ce, Y or Zr: 2.1 times as large on 5 values (mark 20%); the changes are 46% off; 2 of 2 go the right way. This missed our marks. A remanent value counts only the part of a film that is polar and switches.", "The steepest slope of a uniform reversal's energy against its polarisation, on the route where it's least, against the coercive fields along c of (111) HfO2 films with Ce, Y or Zr: 7.7 times as large on 5 values (mark 50%). This missed our marks. Films switch by nuclei and moving walls.", "Barriers have no measured values. Other dopants weren't checked, nor the effects of vacancies or strain.", "VASP's r²SCAN+rVV10 differs by 4% on 22 barriers (of 74 meV per formula unit on average).", "In undoped crystals, on 24 barriers (of 106 meV per formula unit on average), the differences from the RPA are 5% for r²SCAN+rVV10, 7% for r²SCAN, 5% for PBEsol, 9% for LDA and 12% for HSE06.", "The free path is searched twice, the second time harder, and the lower sound one is kept. ", "Our DFT code warns that the Berry phases' mesh is coarse, but 2×2×4 k-points changed 15 polarisations by 0.3% at most.", "Another quasi-random arrangement of the dopants changed 48 uniform barriers by 11% on average, and 37 meV per formula unit at most."], "doubts": ["Some of these results are doubtful; see the notes after them."], "starting_state": {"r²SCAN+rVV10": {"a_b_c_A": [5.296, 5.086, 5.106], "volume_per_cation_site_A3": 34.39, "by_element": {"Sc": {"coordination": 5.9, "bond_A": 2.139, "bader_charge_e": 2.08}, "Zr": {"coordination": 6.6, "bond_A": 2.151, "bader_charge_e": 2.68}, "O": {"coordination": 3.4, "bond_A": 2.147, "bader_charge_e": -1.34}, "Cl": {"coordination": 3.1, "bond_A": 2.468, "bader_charge_e": -0.7}}, "mean_anion_shifts_from_fluorite_A": {"tetragonal_along_a": 0.361, "polar_along_c": 0.299, "antipolar_along_c": 0.304}}, "gap_eV": {"r²SCAN+rVV10": 4.27, "HSE06": 5.38}}, "uniform_reversal": {"by the tetragonal structure": {"motion": "The threefold oxygens go back through their fluorite sites, and the same layers end polar.", "barrier_meV_per_formula_unit": {"r²SCAN+rVV10": 64.2, "r²SCAN": 61.5, "PBEsol": 59.6, "LDA": 54.8, "HSE06": 61.6}, "polarisation_uC_per_cm2": {"r²SCAN+rVV10": 51.3, "r²SCAN": 49.1, "PBEsol": 52.1, "LDA": 54.3}, "steepest_slope_as_a_field_there_and_back_MV_per_cm": {"r²SCAN+rVV10": [11.6, 9.3], "r²SCAN": [10.3, 8.3], "PBEsol": [11.5, 9.2], "LDA": [12.2, 9.2]}, "reversed_state's_energy_meV_per_formula_unit": {"r²SCAN+rVV10": 19.8, "r²SCAN": 19.1, "PBEsol": 18.2, "LDA": 19.6}, "r²SCAN+rVV10": {"band": "It began as a straight one by the undistorted tetragonal structure, since a band by way of the relaxed tetragonal minimum was higher.", "anions'_mean_travel_against_the_cations_A": 0.588, "effective_charge_of_an_anion_over_that_travel_e": -1.87, "images": {"charge_switched_uC_per_cm2": [0.0, 6.5, 12.8, 19.0, 25.7, 32.9, 43.0, 47.3, 51.2, 54.9, 58.3, 70.5, 76.8, 84.2, 90.1, 96.3, 102.7], "energy_meV_per_formula_unit": [0.0, 5.6, 18.8, 34.3, 46.9, 53.4, 55.4, 61.8, 64.2, 62.0, 56.5, 58.1, 56.1, 47.3, 36.0, 24.9, 19.8], "largest_force_left_eV_per_A": 0.07}}, "top": {"r²SCAN+rVV10": {"a_b_c_A": [5.26, 5.122, 5.124], "volume_per_cation_site_A3": 34.52, "by_element": {"Sc": {"coordination": 5.6, "bond_A": 2.122, "bader_charge_e": 2.09}, "Zr": {"coordination": 6.2, "bond_A": 2.142, "bader_charge_e": 2.68}, "O": {"coordination": 3.1, "bond_A": 2.139, "bader_charge_e": -1.34}, "Cl": {"coordination": 3.7, "bond_A": 2.525, "bader_charge_e": -0.69}}, "mean_anion_shifts_from_fluorite_A": {"tetragonal_along_a": 0.292, "polar_along_c": 0.004, "antipolar_along_c": 0.008}}, "gap_eV": {"r²SCAN+rVV10": 4.27, "HSE06": 5.36}}}, "with the layers changing roles": {"motion": "The spacer layers turn polar as the polar ones turn into spacers. Halfway is the Pbcn structure, or the tetragonal one where the antipolar shift vanishes.", "barrier_meV_per_formula_unit": {"r²SCAN+rVV10": 63.4, "PBEsol": 60.1, "LDA": 71.7, "HSE06": 47.0}, "polarisation_uC_per_cm2": {"r²SCAN+rVV10": 43.3, "PBEsol": 45.2, "LDA": 49.2}, "steepest_slope_as_a_field_there_and_back_MV_per_cm": {"r²SCAN+rVV10": [10.2, 1.0], "PBEsol": [10.0, 1.6], "LDA": [11.7, 2.8]}, "reversed_state's_energy_meV_per_formula_unit": {"r²SCAN+rVV10": 61.1, "PBEsol": 56.0, "LDA": 64.8}, "antipolar_shift_near_halfway_A": {"r²SCAN+rVV10": 0.09, "PBEsol": 0.09, "LDA": 0.08}, "r²SCAN+rVV10": {"anions'_mean_travel_against_the_cations_A": 0.488, "effective_charge_of_an_anion_over_that_travel_e": -1.91, "images": {"charge_switched_uC_per_cm2": [0.0, 2.8, 6.7, 9.5, 14.5, 21.6, 29.5, 35.9, 44.8, 52.7, 60.0, 67.1, 72.7, 80.3, 86.7], "energy_meV_per_formula_unit": [0.0, 1.2, 5.8, 10.9, 21.4, 36.3, 47.3, 50.0, 49.6, 53.4, 59.7, 63.2, 63.5, 62.0, 61.1], "largest_force_left_eV_per_A": 0.05}}, "top": {"r²SCAN+rVV10": {"a_b_c_A": [5.357, 5.116, 5.139], "volume_per_cation_site_A3": 35.21, "by_element": {"Sc": {"coordination": 5.2, "bond_A": 2.096, "bader_charge_e": 2.09}, "Zr": {"coordination": 6.0, "bond_A": 2.126, "bader_charge_e": 2.68}, "O": {"coordination": 3.1, "bond_A": 2.126, "bader_charge_e": -1.34}, "Cl": {"coordination": 3.9, "bond_A": 2.572, "bader_charge_e": -0.71}}, "mean_anion_shifts_from_fluorite_A": {"tetragonal_along_a": 0.361, "polar_along_c": -0.109, "antipolar_along_c": 0.173}}, "gap_eV": {"r²SCAN+rVV10": 4.43, "HSE06": 5.54}}}, "across the cation planes": {"motion": "The threefold oxygens go on through a plane of cations, by the Pbcm structure. That moves charge the opposite way to the other two routes.", "barrier_meV_per_formula_unit": {"r²SCAN+rVV10": 107.9, "r²SCAN": 118.0, "PBEsol": 111.7, "LDA": 109.6, "HSE06": 136.1}, "polarisation_uC_per_cm2": {"r²SCAN+rVV10": 62.4, "r²SCAN": 64.0, "PBEsol": 62.2, "LDA": 61.8}, "steepest_slope_as_a_field_there_and_back_MV_per_cm": {"r²SCAN+rVV10": [12.1, 11.7], "r²SCAN": [12.9, 12.4], "PBEsol": [12.7, 12.3], "LDA": [12.9, 12.4]}, "reversed_state's_energy_meV_per_formula_unit": {"r²SCAN+rVV10": 1.9, "r²SCAN": 2.0, "PBEsol": 1.8, "LDA": 1.8}, "r²SCAN+rVV10": {"anions'_mean_travel_against_the_cations_A": 0.677, "effective_charge_of_an_anion_over_that_travel_e": -1.98, "images": {"charge_switched_uC_per_cm2": [0.0, 8.7, 19.3, 32.0, 46.5, 61.9, 78.0, 92.8, 105.6, 116.1, 124.8], "energy_meV_per_formula_unit": [0.0, 7.5, 30.3, 63.3, 94.8, 107.9, 94.2, 62.7, 30.7, 9.0, 1.9], "largest_force_left_eV_per_A": 0.04}}, "top": {"r²SCAN+rVV10": {"a_b_c_A": [5.323, 5.033, 5.034], "volume_per_cation_site_A3": 33.71, "by_element": {"Sc": {"coordination": 5.2, "bond_A": 2.089, "bader_charge_e": 2.06}, "Zr": {"coordination": 6.1, "bond_A": 2.133, "bader_charge_e": 2.67}, "O": {"coordination": 3.1, "bond_A": 2.117, "bader_charge_e": -1.34}, "Cl": {"coordination": 3.3, "bond_A": 2.518, "bader_charge_e": -0.71}}, "mean_anion_shifts_from_fluorite_A": {"tetragonal_along_a": 0.37, "polar_along_c": 0.625, "antipolar_along_c": 0.625}}, "gap_eV": {"r²SCAN+rVV10": 4.32, "HSE06": 5.34}}}}, "easiest_uniform_route": {"r²SCAN+rVV10": "with the layers changing roles or by the tetragonal structure (within 2 meV)", "PBEsol": "by the tetragonal structure or with the layers changing roles (within 2 meV)", "LDA": "by the tetragonal structure", "HSE06": "with the layers changing roles"}, "lowest_free_path_found": {"search": "PET-MAD relaxed 14 paths, towards 3 reversed states. The one that was kept, by its r²SCAN+rVV10 top, began as the route across the cation planes, taken by single rows of oxygen. It has 3 high summits in PET-MAD, of which r²SCAN+rVV10 refined 2.", "barrier_meV_per_formula_unit": {"r²SCAN+rVV10": 38.8, "r²SCAN": 43.2, "PBEsol": 39.1, "LDA": 38.4, "HSE06": 49.4}, "PET-MAD": {"deepest_well_on_the_way_under_both_polar_states_meV_per_formula_unit": 11}, "r²SCAN+rVV10": {"barrier_eV_per_cell": 1.24, "barrier_over_the_lowest_uniform_one": 0.61, "rows_of_oxygen_at_the_top": {"under a fifth of the way": 0, "on their way": 4, "over four fifths of the way": 4}}, "top": {"r²SCAN+rVV10": {"a_b_c_A": [5.293, 5.053, 5.101], "volume_per_cation_site_A3": 34.1, "by_element": {"Sc": {"coordination": 5.7, "bond_A": 2.124, "bader_charge_e": 2.08}, "Zr": {"coordination": 6.6, "bond_A": 2.149, "bader_charge_e": 2.68}, "O": {"coordination": 3.3, "bond_A": 2.142, "bader_charge_e": -1.34}, "Cl": {"coordination": 3.1, "bond_A": 2.482, "bader_charge_e": -0.7}}, "mean_anion_shifts_from_fluorite_A": {"tetragonal_along_a": 0.333, "polar_along_c": 0.804, "antipolar_along_c": 0.8}}, "gap_eV": {"r²SCAN+rVV10": 4.19, "HSE06": 5.3}}}, "changes": {"from": "ZrO2, stress-free", "the barrier to uniform reversal by the tetragonal structure, in meV per formula unit": {"r²SCAN+rVV10": 22.0, "r²SCAN": 20.7, "PBEsol": 18.1, "LDA": 15.8, "HSE06": 20.5, "methods_agree_on_the_sign": "yes"}, "the barrier to uniform reversal with the layers changing roles, in meV per formula unit": "Not compared, as the two cases' bands pass by different structures halfway.", "the barrier to uniform reversal across the cation planes, in meV per formula unit": {"r²SCAN+rVV10": -21.2, "r²SCAN": -24.4, "PBEsol": -23.1, "LDA": -21.1, "HSE06": -27.7, "methods_agree_on_the_sign": "yes"}, "the barrier on the lowest free path found, in meV per formula unit": {"r²SCAN+rVV10": -3.4, "r²SCAN": 2.4, "PBEsol": -2.5, "LDA": 0.1, "methods_agree_on_the_sign": "no", "note": "The two paths lead to different reversed states, by different routes, which the methods can rank differently. The two paths differ in kind, as only one has its rows in step at its top."}, "the polarisation that reverses by the tetragonal structure, in μC/cm²": {"r²SCAN+rVV10": -2.4, "r²SCAN": -2.6, "PBEsol": -2.4, "LDA": -2.1, "methods_agree_on_the_sign": "yes"}, "the polarisation that reverses across the cation planes, in μC/cm²": {"r²SCAN+rVV10": -4.1, "r²SCAN": -3.8, "PBEsol": -4.0, "LDA": -4.3, "methods_agree_on_the_sign": "yes"}}, "r²SCAN+rVV10_structure_at_the_top_with_the_layers_changing_roles": {"cell_A": [[10.714, 0.0, 0.0], [0.0, 10.231, 0.0], [0.0, 0.0, 10.279]], "fractional_positions": {"Sc": "0.9969 0.0122 0.0331; 0.1924 0.5255 0.2893", "Zr": "0.0054 0.0018 0.5216; 0.9817 0.2628 0.2737; 0.9891 0.2589 0.7848; 0.0075 0.5100 0.0234; 0.0094 0.4900 0.5357; 0.9851 0.7690 0.2722; 0.9821 0.7554 0.7715; 0.2258 0.0037 0.2712; 0.2495 0.0180 0.7341; 0.2558 0.2194 0.9927; 0.2658 0.2691 0.5146; 0.2380 0.4933 0.7763; 0.3019 0.7289 0.0453; 0.2561 0.7535 0.5227; 0.5133 0.9925 0.0280; 0.5137 0.9864 0.5370; 0.4938 0.2389 0.2798; 0.5038 0.2430 0.7748; 0.5211 0.4920 0.0139; 0.5120 0.4887 0.5311; 0.4882 0.7581 0.2932; 0.4967 0.7455 0.7732; 0.7354 0.9926 0.2846; 0.7514 0.9959 0.7846; 0.7543 0.2513 0.0349; 0.7616 0.2550 0.5323; 0.7327 0.4953 0.2805; 0.7478 0.4973 0.7794; 0.7605 0.7555 0.0324; 0.7612 0.7504 0.5277", "O": "0.1566 0.1295 0.1283; 0.0700 0.1115 0.3674; 0.1647 0.1177 0.5989; 0.1087 0.1240 0.8691; 0.0755 0.3998 0.1693; 0.1408 0.3765 0.4127; 0.1069 0.3662 0.6616; 0.1511 0.3712 0.9120; 0.1596 0.6339 0.1270; 0.0643 0.6251 0.3899; 0.1701 0.6063 0.6243; 0.0821 0.6053 0.8619; 0.0848 0.8967 0.1643; 0.1443 0.8736 0.4031; 0.1034 0.8766 0.6497; 0.4126 0.1360 0.1209; 0.3255 0.1465 0.3671; 0.4073 0.1294 0.6316; 0.3564 0.1034 0.8743; 0.4109 0.3680 0.4125; 0.3586 0.3828 0.6548; 0.4084 0.3519 0.9042; 0.4438 0.6390 0.1312; 0.3220 0.6494 0.3694; 0.4188 0.6390 0.6226; 0.3511 0.6086 0.8898; 0.3511 0.8794 0.1669; 0.3950 0.8837 0.4178; 0.3582 0.8744 0.6613; 0.4224 0.8498 0.9217; 0.6603 0.1081 0.1358; 0.5758 0.0958 0.3804; 0.6648 0.1081 0.6309; 0.5987 0.1108 0.8842; 0.5942 0.3603 0.1497; 0.6486 0.3581 0.4032; 0.6105 0.3612 0.6542; 0.6541 0.3684 0.9014; 0.6777 0.5955 0.1117; 0.5735 0.5995 0.3732; 0.6711 0.6015 0.6206; 0.5938 0.6050 0.8669; 0.6010 0.8623 0.1589; 0.6404 0.8605 0.4092; 0.6096 0.8610 0.6587; 0.6586 0.8714 0.9071; 0.9070 0.1519 0.1268; 0.8242 0.1434 0.3790; 0.9179 0.1430 0.6307; 0.8435 0.1439 0.8803; 0.8380 0.3836 0.1567; 0.8924 0.3892 0.4073; 0.8601 0.3845 0.6555; 0.8978 0.3896 0.9051; 0.9194 0.6553 0.1189; 0.8183 0.6518 0.3637; 0.9146 0.6420 0.6219; 0.8363 0.6466 0.8728; 0.8440 0.8888 0.1555; 0.8891 0.8884 0.4041; 0.8539 0.8825 0.6521; 0.9020 0.8891 0.8999", "Cl": "0.1625 0.8655 0.9076; 0.3322 0.3935 0.1537"}}, "notes_on_the_results": {"doubts": ["In r²SCAN, the reversed state of the route with the layers changing roles relaxed to a structure nearer to the tetragonal phase. It ended 0.30 Å rms from the pure tetragonal phase, with 0 atoms over 0.7 Å from its sites, and 16% of the way to the polar phase."]}, "run_times": ["tighter r²SCAN+rVV10 relaxations of the phases in our DFT code, 15 runs (96 atoms): 49 to 106 s each on 8 vCPUs (AMD EPYC 9755).", "one route's r²SCAN+rVV10 relaxations and elastic bands in our DFT code, with starts and steps from PET-MAD, 4 runs (96 atoms): 626 to 1,834 s each on 8 vCPUs (AMD EPYC 9755).", "a search for paths with PET-MAD, and its r²SCAN+rVV10 saddles in our DFT code, 2 runs (96 atoms): 1,099 to 2,007 s each on 16 vCPUs (AMD EPYC 9755, Intel Xeon Platinum 8488C).", "r²SCAN+rVV10 single points in our DFT code, with a search for lower electronic states and Bader charges (96 atoms): 1,697 s on 8 vCPUs (AMD EPYC 9755).", "the phases, bands and saddle relaxed again in r²SCAN, in our DFT code, with steps from PET-MAD (96 atoms): 1,975 s on 8 vCPUs (AMD EPYC 9755).", "tighter r²SCAN relaxations of the phases in our DFT code (96 atoms): 264 s on 8 vCPUs (AMD EPYC 9755).", "r²SCAN single points in our DFT code, with a search for lower electronic states (96 atoms): 1,117 s on 8 vCPUs (AMD EPYC 9755).", "the phases, bands and saddle relaxed again in PBEsol, in our DFT code, with steps from PET-MAD (96 atoms): 1,766 s on 8 vCPUs (AMD EPYC 9755).", "tighter PBEsol relaxations of the phases in our DFT code (96 atoms): 200 s on 8 vCPUs (AMD EPYC 9755).", "PBEsol single points in our DFT code, with a search for lower electronic states (96 atoms): 182 s on 8 vCPUs (AMD EPYC 9755).", "the phases, bands and saddle relaxed again in LDA, in our DFT code, with steps from PET-MAD (96 atoms): 1,566 s on 8 vCPUs (AMD EPYC 9755).", "tighter LDA relaxations of the phases in our DFT code (96 atoms): 128 s on 8 vCPUs (AMD EPYC 9755).", "LDA single points in our DFT code, with a search for lower electronic states (96 atoms): 188 s on 8 vCPUs (AMD EPYC 9755).", "HSE06 single points in our DFT code, with a search for lower electronic states, 2 runs (96 atoms): 13 to 65 s each on one H100.", "r²SCAN+rVV10 single points in our DFT code, with a search for lower electronic states and Berry phases (96 atoms): 2,166 s on 8 vCPUs (AMD EPYC 9755).", "r²SCAN single points in our DFT code, with a search for lower electronic states and Berry phases (96 atoms): 1,491 s on 8 vCPUs (AMD EPYC 9755).", "PBEsol single points in our DFT code, with a search for lower electronic states and Berry phases (96 atoms): 611 s on 8 vCPUs (AMD EPYC 9755).", "LDA single points in our DFT code, with a search for lower electronic states and Berry phases (96 atoms): 573 s on 8 vCPUs (AMD EPYC 9755).", "r²SCAN+rVV10 single points in our DFT code, with a search for lower electronic states, 2 runs (96 atoms): 228 to 262 s each on 8 vCPUs (AMD EPYC 9755)."]}